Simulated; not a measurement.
{"material": "amorphous Pb₄₅Nb₂₇Zr₂₀Bi₈ oxide", "nominal_atomic_percent": {"Bi": 3.02, "Nb": 10.21, "O": 62.19, "Pb": 17.01, "Zr": 7.56}, "how_its_cells_were_made": "The learned potential PET-MAD-S 1.6 cooled 6 melts of about 100 atoms (starting temperature 4000 to 4400 K) at 87 to 97 K/ps, with its pressure corrected to DFT's, to 45% of their starting temperature, and then to 300 K in a few ps. VASP, in r²SCAN+rVV10 without spin, then relaxed each glass's atoms and volume at 0 K. Springs kept the hot anions from pairing. So fast a quench leaves more disorder than a real glass has, and the composition may really crystallise or unmix.", "cell": "Number 2 of 6. One cell's values scatter about the glass's.", "atoms_in_the_cell": {"Bi": 3, "Nb": 9, "O": 60, "Pb": 17, "Zr": 8}, "structure": {"method": "A learned potential's quench, last relaxed in r²SCAN+rVV10 by our DFT code.", "cubic_cell_side_angstrom": 11.845, "positions_angstrom": {"Bi": [[10.35, 10.58, 6.55], [0.52, 4.16, 10.45], [11.59, 2.45, 2.62]], "Nb": [[7.42, 5.85, 5.75], [3.99, 0.33, 7.93], [6.43, 0.16, 5.28], [1.68, 8.17, 6.48], [5.23, 7.49, 3.06], [0.99, 1.13, 6.02], [6.62, 4.68, 10.95], [2.19, 6.93, 9.35], [10.18, 8.92, 1.15]], "O": [[1.49, 4.56, 8.57], [2.44, 0.43, 4.95], [8.93, 7.53, 0.5], [0.03, 9.14, 6.07], [4.86, 11.51, 6.39], [11.41, 2.49, 6.56], [2.69, 8.34, 10.31], [1.29, 6.04, 10.86], [7.68, 11.66, 3.76], [1.57, 11.77, 11.48], [5.03, 5.75, 2.36], [2.61, 1.5, 7.52], [7.04, 1.45, 6.46], [9.17, 0.31, 8.39], [4.25, 8.37, 1.79], [3.06, 2.54, 2.26], [7.96, 4.65, 0.44], [5.57, 9.58, 3.96], [8.72, 9.72, 2.28], [7.06, 2.69, 10.34], [11.6, 10.21, 1.63], [10.15, 9.59, 8.45], [5.33, 1.2, 8.92], [1.77, 2.89, 5.23], [5.13, 0.85, 3.98], [7.4, 0.03, 10.17], [10.22, 3.9, 1.85], [5.9, 5.62, 6.85], [10.86, 7.72, 2.41], [8.83, 2.89, 8.07], [5.96, 6.52, 11.38], [9.38, 10.94, 0.25], [11.0, 11.78, 10.36], [6.43, 11.3, 1.04], [10.85, 8.97, 11.16], [0.77, 7.65, 8.27], [4.94, 4.0, 11.44], [1.43, 6.84, 5.26], [2.79, 9.46, 5.78], [7.59, 7.65, 5.42], [7.22, 10.42, 5.9], [7.07, 7.74, 2.8], [1.2, 0.59, 2.12], [11.67, 0.3, 4.81], [4.55, 7.1, 4.8], [2.28, 3.11, 10.92], [4.58, 3.61, 4.61], [4.28, 1.03, 0.02], [0.25, 2.23, 0.53], [0.32, 0.05, 7.5], [10.17, 0.99, 1.96], [9.62, 9.32, 4.83], [3.35, 10.77, 8.82], [9.06, 5.23, 6.34], [3.88, 5.87, 9.57], [7.62, 1.71, 0.98], [7.21, 4.92, 4.19], [8.12, 8.96, 10.06], [3.16, 7.34, 7.53], [7.05, 5.27, 9.28]], "Pb": [[6.93, 8.59, 0.11], [9.35, 2.88, 0.06], [0.6, 4.55, 6.48], [11.0, 1.63, 8.8], [3.76, 3.59, 9.26], [1.14, 10.66, 3.55], [10.79, 7.43, 4.73], [5.72, 7.03, 8.89], [8.96, 5.88, 2.15], [9.93, 7.62, 9.62], [4.56, 10.83, 2.28], [5.88, 3.7, 2.76], [4.93, 9.02, 6.23], [3.8, 6.1, 0.33], [1.19, 10.27, 9.71], [9.19, 2.96, 5.93], [3.83, 5.32, 5.94]], "Zr": [[9.19, 10.71, 9.98], [2.41, 1.57, 0.54], [6.21, 1.04, 11.47], [7.51, 1.54, 8.6], [11.53, 0.02, 0.51], [7.76, 9.34, 4.1], [8.33, 11.79, 1.83], [3.37, 2.09, 4.13]]}}, "density": {"method": "The volume that VASP's r²SCAN+rVV10 gave after the learned potential's quench.", "known_error": "It was 4% from the measured density (root mean square) in 45 oxide glasses and dense films.", "g_per_cm3": 6.67}, "thermal_conductivity": {"method": "Calculated by the harmonic theory of Allen and Feldman, in r²SCAN+rVV10 without spin, by our plane-wave PAW DFT code. That relaxed the cell's atoms again at its volume, to 0.003 eV/Å, and found its force constants by perturbation theory, at 500 eV and Γ. They were interpolated to 4×4×4 wavevectors, with the long-ranged forces of the Born charges. A mode's diffusivity sums its couplings to the others by the heat flux, and we gave that sum's delta function a Gaussian's standard deviation of 0.88 meV, which is four spacings of the lower half of the modes. The modes have Bose–Einstein statistics, and the structure is frozen at every temperature. Anharmonicity, the long free paths of sound waves, any electrons' heat and a film's interfaces are left out.", "known_error": "It usually reads low, and it failed its check on films. For about 55 bulk oxide glasses at room temperature, it gave a median 0.8 of the measured value, and 0.65 to 1.1 for eight in ten. About a quarter of those were measured as diffusivities, which we multiplied by our own heat capacities. For 19 oxide and nitride films the median was 0.8 too, but that range was 0.5 to 1.6, and it predicted the changes between one laboratory's films no better than assuming none. In–Zn and In–Ga–Zn oxides read 0.45 to 0.75, and no oxide of Hf or Zr could be checked. Other temperatures are nearly unchecked, and the cold values can be much lower still, as Si₃N₄'s was at 100 K.", "cautions": ["Some of these results are doubtful; see the notes after them."], "at_300_k_w_per_m_k": 0.48, "along_x_y_and_z_at_300_k_w_per_m_k": [0.469, 0.458, 0.512], "by_temperature_w_per_m_k": {"100 K": 0.263, "150 K": 0.347, "200 K": 0.407, "250 K": 0.45, "300 K": 0.48, "400 K": 0.517, "500 K": 0.537, "600 K": 0.55}, "notes_on_the_results": {"cautions": ["In this cell, some interpolated modes away from Γ are imaginary, and are left out."]}}, "dielectric_response": {"method": "Perturbation theory in r²SCAN+rVV10 by our DFT code, on a shifted 2×2×2 mesh, with the ions' part from the harmonic modes at Γ. One soft mode can dominate that part in a cell.", "known_error": "These weren't themselves checked against measurements. In 356 oxide cells both constants were a median 2% above those of a method in VASP, whose static constant erred by about 25% against measured oxides. That one was 1.6 to 1.8 times too high for five of nine films with much La or Zr, and only 0.4 to 0.6 of the four highest measured constants, those of Nb₂O₅, SrTa₂O₆, LaLuO₃ and a bismuth borate.", "electronic_dielectric_constant": 4.62, "static_dielectric_constant": 21.4, "mean_born_charges_e": {"Bi": 3.89, "Nb": 5.16, "O": -2.52, "Pb": 3.07, "Zr": 5.11}}, "run_times": ["r²SCAN+rVV10 relaxation, perturbation theory with a field and Allen–Feldman sums in our DFT code (97 atoms): 850 s on 16 vCPUs (AMD EPYC)."]}